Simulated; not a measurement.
{"series": "Sc(MeCp)3* (MeCp is methylcyclopentadienyl, C6H7), on the clean faces of conductors", "what_changes": "the face", "about": "These values are gathered from the members' own records, and the series may have further members that aren't given here. A pair of members is compared in the methods that have both. The methods disagree on it if two put it in opposite orders, each by more than any stated margin, and it's otherwise too close to tell if one is within that margin. Signs are counted likewise. A percentage is null where the mean size is within the margin. Agreement between methods doesn't show that they're right.", "quantities": [{"quantity": "the energy of Sc(MeCp)3(g) → Sc(MeCp)3*, in eV", "methods_and_checks": ["Plane-wave PAW DFT. rev-vdW-DF2 made the structures and vibrations, from starts that learned potentials proposed, and r²SCAN+rVV10, optB88-vdW and RPBE are single points on those structures. optB88-vdW is close kin to rev-vdW-DF2, so their agreement shows little, and RPBE has no dispersion, so it binds large fragments too weakly. A star marks what is adsorbed. Each fragment is alone in its cell on a clean face, where a film that grows is crowded and rough. Energies are electronic, with no zero-point energy unless they say so. Against 9 binding energies of H, O and small molecules on Ru, Rh and Ir, derived from measurements, the mean absolute error was 0.33 eV (29% of the mean size) in rev-vdW-DF2, 0.49 (43%) in r²SCAN+rVV10, 0.33 (29%) in optB88-vdW and 0.29 (25%) in RPBE. In rev-vdW-DF2, all of them were too strong. RPBE's error is mostly that of NH₃ and two alkanes, which it binds too weakly or not at all. In rev-vdW-DF2, 7 differences between them of over 0.2 eV (0.61 on average) were 25% off, and 100% had the right sign. So rev-vdW-DF2 missed our pass mark (0.2 eV and 25%, with differences under 50% off and 85% right in sign). Trends between faces are barely tested. No measured case had a halogen, a precursor or a large ligand, or was on Mo or a compound. In all 26 whole reactions that were checked against tabulated enthalpies (of metal halides, carbonyls and RuO₄), all four methods put the way from the gaseous precursor to the film too far uphill, by a mean 1.6 to 1.9 eV a molecule (47% to 57% of the mean size). Their spread doesn't show this error, and how it's shared among the steps is unknown."], "members": [{"member": "Al₃Sc(111)", "rev-vdW-DF2": -1.63, "r²SCAN+rVV10": -1.64, "optB88-vdW": -1.71, "RPBE": -0.14}, {"member": "ScSi(010)", "rev-vdW-DF2": -1.93, "r²SCAN+rVV10": -2.04, "optB88-vdW": -2.09, "RPBE": 0.0}], "agreement": {"margin": 0.05, "all methods but RPBE": {"on_each_member's_sign": {"agree": 2, "disagree": 0}, "on_each_pair's_order": {"agree": 1, "disagree": 0}}, "all methods": {"on_each_member's_sign": {"agree": 1, "disagree": 0, "too_close_to_tell": 1}, "on_each_pair's_order": {"agree": 0, "disagree": 1}}, "r²SCAN+rVV10 against rev-vdW-DF2": {"on_each_member's_sign": {"agree": 2, "disagree": 0}, "on_each_pair's_order": {"agree": 1, "disagree": 0}, "mean_difference": -0.06, "mean_absolute_difference_as_percent_of_the_mean_size": 3.4, "mean_absolute_difference_in_changes_between_members_as_percent_of_their_mean_size": 33.3}, "optB88-vdW against rev-vdW-DF2": {"on_each_member's_sign": {"agree": 2, "disagree": 0}, "on_each_pair's_order": {"agree": 1, "disagree": 0}, "mean_difference": -0.12, "mean_absolute_difference_as_percent_of_the_mean_size": 6.7, "mean_absolute_difference_in_changes_between_members_as_percent_of_their_mean_size": 26.7}, "RPBE against rev-vdW-DF2": {"on_each_member's_sign": {"agree": 1, "disagree": 0, "too_close_to_tell": 1}, "on_each_pair's_order": {"agree": 0, "disagree": 1}, "mean_difference": 1.71, "mean_absolute_difference_as_percent_of_the_mean_size": 96.1, "mean_absolute_difference_in_changes_between_members_as_percent_of_their_mean_size": 146.7}}}]}